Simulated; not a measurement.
{"formula": "Ta3PdCu", "space_group": "I4mm", "property": "surface energy and work function", "of": {"face": "(0 0 1)", "terminations": ["Cu, with Ta at 1.39 Å beneath it as cut", "Pd, with Ta at 1.49 Å beneath it as cut"]}, "method": {"name": "r²SCAN on a slab", "program": "dft", "known_error": "In our r²SCAN tests, work functions were 0.2 eV too low on average and up to 0.7 (37 faces of 16 crystals), and five elements' mean surface energies within 21% of measurement; compounds' are untested."}, "notes": ["The surface stress is rough: in our test on one face of a metal, it went from 0.8 to 1.9 N/m with the mesh and the thickness.", "The cut breaks 37.2 Pd–Cu (2.69 Å), 9.3 Ta–Cu (2.85 Å) and 9.3 Ta–Pd (2.76 Å) bonds per nm², for the two new faces together.", "The slab's two sides differ, so its energy and stress are their means, and any pair of numbers is in the order of the terminations.", "The slab is bare and stoichiometric. A learned potential (PET-OMat) chose its cut and starting positions, from which r²SCAN relaxed it, with its middle held. A reconstruction may have been missed, and no other thickness was tried.", "The values leave out spin–orbit coupling."], "structure": {"cell": {"a": 3.279, "c": 14.979}, "sites": [["Ta", "2a", 0, 0, 0], ["Ta", "2a", 0, 0, 0.2163], ["Ta", "2a", 0, 0, 0.6062], ["Pd", "2a", 0, 0, 0.816], ["Cu", "2a", 0, 0, 0.4069]], "relaxed_in": "r²SCAN", "starting_structure": "a guess, made by putting other elements into another crystal's structure, and relaxing or resizing it with learned potentials", "slab": {"atoms": 10, "thickness_A": 15.0, "surface_cell": {"a": 3.28, "b": 3.28, "gamma": 90.0}}}, "values": {"mean_surface_energy_J_per_m2": 2.14, "work_function_eV": [4.74, 4.42], "mean_tensile_surface_stress_averaged_over_directions_N_per_m": 2.2, "outer_atoms_move_out_from_slab_middle_A": [{"Cu": -0.06}, {"Pd": -0.07}]}, "ground_state": {"method": "r²SCAN", "program": "dft", "energy_above_hull_meV_per_atom": 0, "magnetic_order": "none"}, "run_times": {"this_property": ["The learned potential PET-OMat, first guess at the structure, which DFT may not use (5 atoms): 7 s on 4 vCPUs (AMD EPYC).", "The learned potential PET-OMat, screening and relaxations of candidate slabs, 3 runs (at most 112 atoms): from 26 s (1 face) to 2.4 min (14 faces) on 16 vCPUs, summing to 3.4 min.", "r²SCAN relaxation in a fixed cell, 5 runs (cell with vacuum): from 10 s (10 atoms, 121 k-points, 5 steps) to 6.0 min (60 atoms, 33 k-points, 7 steps) on 16 vCPUs, summing to 11 min.", "r²SCAN single point, 4 runs: from 29 s (10 atoms, 289 k-points, cell with vacuum) to 1.7 min (5 atoms, 2,499 k-points) on 4 vCPUs (AMD EPYC), summing to 4.5 min.", "r²SCAN single point, 5 runs: from 24 s (10 atoms, 1,632 k-points) to 2.4 min (60 atoms, 68 k-points, cell with vacuum) on 16 vCPUs (AMD EPYC), summing to 6.7 min.", "Together these used 5.8 vCPU-hours.", "These runs were for 5 cuts of its faces together."]}}